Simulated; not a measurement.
{"formula": "Ca2P2Se6", "space_group": "P2_1/c", "property": "Bader charges", "method": {"name": "r²SCAN, with Bader's analysis of the density", "program": "our DFT code", "known_error": "In our tests on over 100 crystals, our DFT code's and VASP's mean charges of an element differed by 0.01 e in the median, and by about 0.3 e at most, in perchlorates, where our DFT code's match a calculation with all the electrons."}, "notes": ["A Bader charge is not an oxidation state: in a salt it's usually smaller, and in an alloy it also counts how the atoms share the space.", "Our own script averages the atoms' charges, and gives any maximum of the density on a bond between two like atoms of a non-metal or metalloid to those atoms.", "The remaining notes are on the crystal's structure and ground state.", "The gap in r²SCAN is typically 20 to 30% too narrow, by our tests."], "caution": "The crystal's structure or ground state is in some doubt; see the notes after the results.", "values": {"mean_charges_e": {"Ca": 1.54, "P": 0.41, "Se": -0.65}, "mean_basin_volumes_Å3": {"Ca": 14.6, "P": 14.5, "Se": 32.5}}, "structure": {"cell": {"a": 6.897, "b": 7.575, "c": 11.697, "beta": 124.04}, "sites": [["Ca", "4e", 0.2145, 0.1154, 0.2529], ["P", "4e", 0.1289, 0.6064, 0.0636], ["Se", "4e", 0.0947, 0.1898, 0.9352], ["Se", "4e", 0.2737, 0.7011, 0.9493], ["Se", "4e", 0.3877, 0.0127, 0.7631]], "relaxed_in": "r²SCAN", "starting_structure": "a measured one from the Crystallography Open Database"}, "ground_state": {"method": "r²SCAN", "program": "our DFT code", "energy_above_hull_meV_per_atom": 0, "magnetic_order": "none"}, "notes_on_the_results": {"notes": ["The remaining notes are on the crystal's structure and ground state.", "Learned potentials relaxed some other structures of this formula and put them higher, and DFT didn't calculate them, so one may still be lower."]}, "run_times": {"this_property": ["Our DFT code, r²SCAN single point with Bader charges (20 atoms, 90 k-points): 20 s on 16 vCPUs (AMD EPYC)."]}}